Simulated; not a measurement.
{"material": "amorphous Sn₅₅In₂₄Hf₁₄Zn₇ oxide", "family": "amorphous oxide semiconductors", "design": {"base": "Sn", "second": "Zn", "second_percent": 7, "third": "In", "third_percent": 24, "fourth": "Hf", "fourth_percent": 14}, "nominal_atomic_percent": {"Hf": 4.98, "In": 8.54, "O": 64.41, "Sn": 19.57, "Zn": 2.49}, "method": "One cell of this glass, which learned potentials quenched from the melt and DFT then relaxed. One cell's values scatter about the glass's. Springs kept the hot anions from pairing. So fast a quench leaves more disorder than a real glass has, and the composition may really crystallise or unmix. VASP then calculated the cells in r²SCAN+rVV10 at one k-point, without spin. A cell counts as relaxed if no force is over 0.15 eV/Å. A learned potential proposes how the ions follow a strain or a field, and directions in which it slides are pinned. That can leave one cell's modulus a fifth too high. The moduli are Voigt's averages, an upper bound. Neighbours are counted within 1.32 times the cation's usual distance to its three nearest anions, and their means are over the cations. The mean bond length averages each kind of bond's median. The formation energy is from the elements' crystals and molecules, whose runs had their own cutoff and k-meshes, with no correction. The electrons' responses are plain r²SCAN's. The spectrum is of independent electrons on a finer mesh, with the empty bands raised by HSE06's shift. Tauc's line is fitted where α is 30,000 to 200,000 per cm, and no gap is given where it ends well below the cells' lowest transitions. The index is at 633 nm, from ε∞ in a finite field, with that spectrum's dispersion.", "check_against_measurements": {"summary": "Against measurements on dense films and bulk glasses of oxides and oxynitrides, this method's mean error, and its root-mean-square error in a change, were: density 1% low and 5% (45 cases); Young's modulus 18% low and 21% (29 cases); index 1% high and 3% (34 cases); dielectric constant κ 3% low and 37% (76 cases); Tauc gap 13% low and 23% (31 cases, and 1 with no value). Over amorphous materials of all sorts, they were 1% high and 2% for 50 bond lengths, and 1% high and 13% for 53 coordination numbers. No formation energy or thermal conductivity was compared.", "properties": {"density": {"bar": "met", "least_change_taken_as_resolved": "12%"}, "Young's modulus": {"bar": "missed, with an error in a change of 21% (23% among films), against a bar of 11% and 64% for predicting no change", "least_change_taken_as_resolved": "26%"}, "refractive index": {"bar": "missed, with an error in a change of 4.1% among films, against a bar of 3.5% and 19% for predicting no change", "least_change_taken_as_resolved": "7%"}, "dielectric constant κ": {"bar": "missed, with an error in a change of 37% (45% among films), against a bar of 15% and 90% for predicting no change", "least_change_taken_as_resolved": "57%"}, "mean bond length": {"bar": "missed, with an error in a change of 2.7% among films, against a bar of 2% and 22% for predicting no change", "least_change_taken_as_resolved": "4%"}, "mean coordination number": {"bar": "missed, with an error in a change of 13% (15% among films), against a bar of 10% and 69% for predicting no change", "least_change_taken_as_resolved": "17%"}}}, "atoms_in_the_cell": {"Hf": 5, "In": 8, "O": 63, "Sn": 19, "Zn": 3}, "density_g_per_cm3": 6.95, "youngs_modulus_gpa": 126.486, "mean_coordination": 6.029, "mean_bond_length_angstrom": 2.097, "formation_energy_ev_per_atom": -2.047, "bulk_modulus_gpa": 124.399, "shear_modulus_gpa": 47.532, "failures": [], "structure_from_the_learned_potential": {"cubic_cell_side_angstrom": 10.815, "positions_angstrom": {"Hf": [[8.805, 10.433, 0.069], [2.786, 5.966, 9.496], [1.739, 3.52, 7.629], [0.46, 10.428, 2.302], [10.013, 5.208, 10.746]], "In": [[10.418, 7.396, 3.18], [8.743, 2.11, 5.13], [4.844, 6.265, 6.806], [2.617, 8.916, 4.649], [4.399, 2.938, 10.068], [7.739, 7.424, 0.743], [5.515, 8.736, 8.769], [1.483, 1.884, 4.704]], "O": [[0.643, 6.189, 9.745], [4.838, 4.223, 6.015], [8.998, 4.721, 8.87], [4.031, 10.192, 5.433], [9.704, 3.133, 0.02], [3.879, 5.62, 3.332], [4.686, 4.985, 9.949], [5.737, 1.278, 6.173], [2.506, 5.46, 7.448], [9.088, 8.606, 9.788], [2.802, 6.381, 0.825], [8.641, 6.799, 4.053], [8.09, 2.748, 7.127], [6.756, 10.205, 9.658], [0.18, 4.854, 6.629], [9.682, 0.817, 1.67], [7.311, 1.163, 3.894], [7.469, 9.386, 1.299], [2.263, 3.883, 5.332], [7.278, 1.167, 0.677], [8.571, 9.434, 6.197], [9.899, 9.441, 3.577], [0.758, 7.91, 5.319], [6.597, 7.226, 9.825], [0.434, 4.442, 1.427], [10.573, 9.597, 0.665], [4.998, 2.793, 1.319], [0.185, 9.6, 7.489], [3.381, 7.072, 5.409], [1.302, 1.564, 2.294], [1.927, 1.565, 6.815], [0.927, 5.804, 3.728], [6.262, 6.249, 4.949], [4.22, 2.504, 8.037], [1.365, 8.404, 2.582], [5.208, 0.373, 2.456], [4.066, 0.944, 10.786], [6.705, 3.104, 9.344], [2.365, 3.91, 9.504], [10.448, 2.594, 3.98], [6.339, 8.907, 4.219], [3.95, 10.139, 8.317], [10.168, 0.878, 6.039], [6.627, 5.087, 7.568], [9.816, 6.868, 1.202], [6.046, 3.675, 3.599], [4.046, 7.167, 8.553], [4.473, 9.068, 0.133], [3.955, 8.567, 2.943], [2.451, 10.418, 1.388], [6.519, 6.438, 2.276], [9.271, 0.708, 9.163], [8.822, 6.946, 6.878], [7.959, 5.328, 0.273], [1.383, 0.771, 9.559], [8.394, 4.248, 5.145], [1.283, 10.569, 4.417], [6.078, 8.016, 6.906], [8.357, 3.559, 2.442], [3.68, 1.725, 4.078], [2.037, 8.487, 10.203], [10.72, 2.746, 8.162], [2.879, 3.464, 2.535]], "Sn": [[2.827, 10.348, 9.901], [7.517, 5.139, 3.565], [8.764, 2.647, 9.116], [3.401, 1.48, 1.987], [5.174, 7.197, 3.564], [5.844, 10.49, 0.594], [5.999, 3.039, 7.198], [5.654, 0.049, 4.512], [6.645, 5.262, 9.591], [7.536, 7.858, 5.542], [2.119, 5.212, 2.262], [6.739, 2.29, 2.234], [10.289, 2.695, 1.969], [8.984, 4.996, 6.894], [1.596, 5.98, 5.656], [4.094, 3.761, 4.233], [0.229, 0.742, 7.957], [2.886, 8.379, 1.259], [10.457, 9.722, 5.495]], "Zn": [[0.088, 8.04, 10.338], [9.157, 8.631, 7.943], [3.888, 0.713, 6.972]]}}, "structure_relaxed_by_dft": {"cubic_cell_side_angstrom": 10.799, "positions_angstrom": {"Hf": [[8.783, 10.43, 0.071], [2.779, 5.998, 9.477], [1.77, 3.5, 7.647], [0.453, 10.408, 2.295], [10.001, 5.197, 10.722]], "In": [[10.401, 7.371, 3.16], [8.734, 2.107, 5.131], [4.852, 6.253, 6.796], [2.614, 8.888, 4.642], [4.373, 2.946, 10.063], [7.727, 7.421, 0.739], [5.515, 8.735, 8.748], [1.474, 1.878, 4.715]], "O": [[0.634, 6.187, 9.719], [4.859, 4.216, 5.994], [8.989, 4.717, 8.859], [4.016, 10.169, 5.423], [9.699, 3.122, 0.013], [3.887, 5.595, 3.301], [4.666, 4.994, 9.915], [5.722, 1.273, 6.176], [2.505, 5.446, 7.449], [9.047, 8.59, 9.79], [2.803, 6.366, 0.817], [8.649, 6.773, 4.066], [8.065, 2.716, 7.123], [6.75, 10.213, 9.636], [0.182, 4.844, 6.628], [9.648, 0.811, 1.693], [7.3, 1.158, 3.89], [7.449, 9.384, 1.306], [2.275, 3.872, 5.335], [7.273, 1.182, 0.664], [8.552, 9.446, 6.177], [9.883, 9.412, 3.576], [0.774, 7.89, 5.342], [6.57, 7.223, 9.814], [0.427, 4.444, 1.427], [10.566, 9.596, 0.639], [4.994, 2.795, 1.322], [0.173, 9.576, 7.494], [3.399, 7.037, 5.38], [1.29, 1.552, 2.251], [1.926, 1.544, 6.811], [0.944, 5.793, 3.729], [6.269, 6.235, 4.947], [4.158, 2.554, 8.016], [1.36, 8.382, 2.571], [5.194, 0.362, 2.449], [4.056, 0.948, 10.766], [6.675, 3.086, 9.334], [2.333, 3.922, 9.532], [10.436, 2.596, 3.973], [6.322, 8.899, 4.207], [3.953, 10.14, 8.306], [10.169, 0.874, 6.028], [6.632, 5.079, 7.561], [9.794, 6.848, 1.195], [6.045, 3.67, 3.593], [4.036, 7.183, 8.516], [4.47, 9.058, 0.133], [3.953, 8.546, 2.931], [2.447, 10.393, 1.395], [6.516, 6.436, 2.276], [9.259, 0.703, 9.152], [8.812, 6.959, 6.871], [7.941, 5.31, 0.273], [1.391, 0.77, 9.542], [8.378, 4.237, 5.149], [1.285, 10.55, 4.399], [6.084, 8.01, 6.894], [8.359, 3.562, 2.43], [3.69, 1.71, 4.071], [2.045, 8.45, 10.174], [10.71, 2.738, 8.152], [2.856, 3.44, 2.533]], "Sn": [[2.826, 10.324, 9.889], [7.516, 5.13, 3.559], [8.749, 2.642, 9.095], [3.396, 1.471, 1.985], [5.16, 7.173, 3.569], [5.836, 10.484, 0.59], [5.98, 3.026, 7.199], [5.636, 0.05, 4.504], [6.628, 5.259, 9.578], [7.529, 7.861, 5.52], [2.121, 5.198, 2.252], [6.74, 2.29, 2.231], [10.281, 2.69, 1.961], [8.976, 5.011, 6.884], [1.598, 5.957, 5.656], [4.094, 3.747, 4.225], [0.226, 0.737, 7.949], [2.885, 8.362, 1.255], [10.45, 9.697, 5.494]], "Zn": [[0.085, 8.033, 10.298], [9.097, 8.649, 7.942], [3.861, 0.714, 6.956]]}}, "run_times": ["melt and quench on the learned potential PET-MAD-S 1.6 (with VASP's single points, to correct its pressure), 6 runs (96 to 101 atoms): 2,703 to 5,227 s each on 16 vCPUs (AMD EPYC, Intel Xeon).", "r²SCAN+rVV10 relaxation in VASP, 6 runs (96 to 101 atoms): 1,050 to 4,316 s each on 16 vCPUs (AMD EPYC).", "r²SCAN response to a field in VASP, 4 runs (96 to 98 atoms): 1,688 to 3,523 s each on 16 vCPUs (AMD EPYC).", "r²SCAN+rVV10 force constants in VASP, 4 runs (96 to 98 atoms): 2,093 to 2,918 s each on 16 vCPUs (AMD EPYC, Intel Xeon).", "r²SCAN+rVV10 elastic constants in VASP, 6 runs (96 to 101 atoms): 2,330 to 3,427 s each on 16 vCPUs (AMD EPYC, Intel Xeon).", "HSE06 levels in VASP, 4 runs (96 to 98 atoms): 248 to 447 s each on 16 vCPUs (AMD EPYC).", "r²SCAN optical spectrum in VASP, 4 runs (96 to 98 atoms): 1,891 to 2,228 s each on 16 vCPUs (AMD EPYC)."]}